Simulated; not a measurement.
{"formula": "ZnNbF6", "space_group": "C2/m", "property": "band gap and magnetic moments under pressure", "method": {"name": "r²SCAN, from cells of slightly less and more volume with the shape and atoms relaxed, at 0 K", "program": "dft", "known_error": "In our tests of r²SCAN on nine mostly stiff crystals without moments, the gap's dE/d ln V was on average 1.0 eV from the measured one and its dE/dP 7 meV per GPa, though a soft crystal's error per GPa can be many times that, and those tests say nothing of a magnet's slopes."}, "notes": ["The remaining notes are on the crystal's structure and ground state.", "r²SCAN can choose the wrong magnetic order, or give one to a crystal that really has none."], "caution": "Some of these results are doubtful; see the notes after them.", "values": {"gap_slope_with_pressure_meV_per_GPa": -19.2, "gap_slope_with_log_volume_eV": 0.47, "least_direct_gap_slope_with_log_volume_eV": 0.36, "log_moment_slope_with_log_volume": 0.03, "hydrostatic_bulk_modulus_GPa": 24.7}, "structure": {"cell": {"a": 9.069, "b": 5.757, "c": 5.302, "beta": 123.26}, "sites": [["Zn", "2a", 0, 0, 0], ["Nb", "2d", 0, 0.5, 0.5], ["F", "4i", 0.2528, 0, 0.1318], ["F", "8j", 0.0538, 0.2495, 0.3091]], "relaxed_in": "r²SCAN", "starting_structure": "a calculated one from the Open Quantum Materials Database"}, "ground_state": {"method": "r²SCAN", "program": "dft", "energy_above_hull_meV_per_atom": 24, "band_gap_eV": 0.76, "magnetic_order": "ferromagnetic", "kind_of_order_is_decided_in_this_method": false}, "notes_on_the_results": {"notes": ["With 2% less and more volume (steps of 0.02 in ln V), and the shape and atoms relaxed, in the same magnetic order, the pressure changes by +0.55 and −0.44 GPa, which is a bulk modulus of 24.7 GPa. Each 1% of volume changes a by 0.61%, b by 0.04% and c by 0.52%, and the angles too.", "The r²SCAN gap changes by −7 meV when squeezed and by +12 meV when stretched, so dE/d ln V is 0.47 eV and dE/dP is −19.2 meV per GPa. The two sides differ, so that slope is rough.", "The least direct gap changes by −7 meV when squeezed and by +8 meV when stretched, so its dE/d ln V is 0.36 eV and its dE/dP is −14.4 meV per GPa.", "The integral of the spin density's size, which is 0.13 μB per atom, changes by −0.06% when squeezed and by +0.05% when stretched, so d ln m/d ln V is 0.03. The net moment doesn't change.", "Its elastic constants didn't settle whether the structure is mechanically stable, and these results are for it with its symmetry kept.", "A slope of under 1 eV in the volume is within the method's error, so even its sign is unsure.", "The remaining notes are on the crystal's structure and ground state.", "The crystal's relaxation began in space group Fm-3m with 8 atoms in the primitive cell, and didn't keep that symmetry.", "The magnetic order is undecided, since the lowest states are too close to rank with confidence.", "The gap depends on the order: in r²SCAN and on the same k-points, another state, with opposed spins and no net moment, has a gap that is 0.08 eV wider.", "Without a U, the gap in r²SCAN of a compound with moments on an open d shell can be several times too narrow."]}, "run_times": {"this_property": ["r²SCAN relaxation in a fixed cell, 9 runs (32 atoms, 96 k-points, spin-polarised): from 38 s (2 steps) to 1.9 min (6 steps) on 16 vCPUs (AMD EPYC), summing to 12 min.", "r²SCAN single point, 3 runs (8 atoms, 7×7×7 k-mesh, spin-polarised): 7 to 9 s each on 16 vCPUs (AMD EPYC), summing to 24 s.", "r²SCAN single point with band energies, 3 runs (8 atoms, 7×7×7 k-mesh, bands at 78 k-points, spin-polarised): 10 s each on 16 vCPUs (AMD EPYC), summing to 30 s.", "Together these used 3.3 vCPU-hours."]}}